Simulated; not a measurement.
{"material": "rutile TiO₂ with 2 Al for Ti and 1 O vacancy in 8 formula units, in the lowest arrangement found, as a (110) film at −2% biaxial strain", "wanted": "its permittivity, soft modes and gap, as a capacitor's dielectric", "series": ["rutile TiO₂ with n times 2 Al for Ti and 1 O vacancy, in the lowest arrangement found, as a (110) film at −2% biaxial strain: the share changes", "rutile TiO₂ with 2 Al for Ti and 1 O vacancy in 8 formula units, in the lowest arrangement found, as a (hkl) film at −2% biaxial strain: the film's plane changes", "rutile TiO₂ with 2 Al for Ti and 1 O vacancy in 8 formula units, in the lowest arrangement found, as a (110) film under biaxial strain: the strain changes", "rutile TiO₂ with 2 M for Ti and 1 O vacancy in 8 formula units, in the lowest arrangement found, as a (110) film at −2% biaxial strain: M changes"], "method": "Plane-wave PAW DFT in VASP 6.6.1 (a patched build, r10), at 0 K and without spin, in a neutral periodic cell, Ti₆Al₂O₁₅. It has a cutoff of 600 eV, mostly the GW potentials, a correction for Pulay stress, and 16 k-points, moved a quarter of a step off Γ. The learned potential PET-MAD relaxed all 16 distinct arrangements of the added and missing atoms, and the film keeps the stress-free cell's. It then searched for distortions from 33 shaken starts, and PBEsol relaxed its lowest minimum. The arrangements had two searches, of which the second and longer favoured symmetric ones, and replaced the first only if PBEsol put it 3 meV per formula unit lower. As the cell repeats, its added Al atoms form endless sheets of sites under 4.7 Å apart. Each functional relaxed the atoms and the lattice itself, and went on downhill wherever a vibration at Γ was unstable, alone or with a strain, whose stiffness was taken from the learned potential. So only distortions with this cell's period were tried. The film is a bulk cell with no surfaces, which can stretch and shear out of its plane. Its strain is counted from the stress-free cell's lattice in the same functional, with the shear that its dopants' order gives it, and is positive in tension. Force constants are by central differences: along all 66 directions in PBEsol, and along the soft and polar ones (7 in r²SCAN+rVV10 and 7 in the LDA) in the others, with PBEsol's between the rest. Optical permittivities and Born charges are by perturbation theory, which VASP doesn't have for meta-GGAs. So each permittivity that is labelled r²SCAN+rVV10 has that functional's structure and forces, but PBEsol's optical part and Born charges on that structure. For fields of 1 MV/cm, the atoms are relaxed at fixed strain under the field's forces on their zero-field Born charges, with the symmetry that the field leaves. Gaps are on a finer mesh through Γ. A hybrid's is for the r²SCAN+rVV10 structure, as PBEsol's gap there plus the hybrid's change from it on a coarse mesh. The dielectric-dependent hybrid is PBE0 with its share of exact exchange set to 1 over PBEsol's mean optical permittivity there.", "definitions": "Permittivities are relative and at fixed strain, for one domain with classical ions at 0 K, and have no part from moving walls, hopping defects or carriers. a, b and c are the conventional axes of the ideal rutile structure, as this cell deforms them. Where it shears them, values along a, b and c are along the three perpendicular directions that lie nearest to them. A mean is a third of the trace. A numerical range is for every force constant being 0.1 eV/Å² stiffer or softer, and a permittivity is given as over a value where a direction that carries a dipole is too flat to resolve. The permittivity between two fields is the change in electric displacement over the change in field, each applied to the relaxed cell. An axis's soft mode is the lowest transverse vibration that gives at least a tenth of the ions' permittivity along it, or else the one that gives most. Where several give about a tenth, a slight change in the forces can change which that is. Even with no strain, a film's plane can split equal vibrations, and so their share. A negative frequency is an imaginary one. A polar distortion is one that allows a polarisation which the ions on their ideal sites wouldn't, and may be only a dopant's off-centring. Shifts are from the nearest ideal sites, less the anions' mean shift. Their polarisation has no part from the electrons, and includes that of the atoms that move around a dopant or vacancy, which isn't ferroelectricity. Space groups hold within 0.012 Å, and coordinations are Hoppe's effective ones. A cell's framework is the bonds of the cations on Ti's sites, up to 1.3 times each one's mean length. The cell counts as its phase while it keeps most of the ideal framework's bonds, gains few others, and keeps roughly its shape, so it may be tilted, distorted, or rebuilt around a dopant.", "known_errors": ["Against measurements, where the first method is judged by marks that were set beforehand. In these checks alone, a cell with any polar distortion counts as having a 1/ε of 0, since none of the measured crystals is ferroelectric.", "1/ε of rutile, anatase, SnO₂ and GeO₂ at room temperature, in r²SCAN+rVV10, PBEsol and the LDA: 7 values are off by a mean 27%, 31% and 21%, or with signs −23%, −31% and −19% (mark 20%). That misses.", "1/ε of rutile, titanates and BaZrO₃ under 50 K, in r²SCAN+rVV10, PBEsol and the LDA: 6 values are off by a mean 32%, 49% and 31%, or with signs −27%, −49% and −2.7% (mark 20%). That misses.", "1/ε between undoped oxides or their axes, in r²SCAN+rVV10, PBEsol and the LDA: 20 changes are off by 23%, 24% and 26% of their mean size (mark 50%); the sign is right in 20, 20 and 20 of 20 (mark 80%). That passes. Scored again afterwards, with each polar cell's own permittivity: 20 changes are off by 24%, 26% and 26% of their mean size; the sign is right in 20, 19 and 20 of 20.", "1/ε with doping or alloying, in rutile, perovskites and MgO, where Al in rutile has only a sign, in r²SCAN+rVV10, PBEsol and the LDA: 7 changes are off by 132%, 122% and 136% of their mean size (mark 50%); the sign is right in 8, 5 and 7 of 10 (mark 80%). That misses. Scored again afterwards, with each polar cell's own permittivity: 7 changes are off by 62%, 72% and 63% of their mean size; the sign is right in 8, 6 and 7 of 10.", "Anatase's soft mode under strain, with no measurement on strained rutile, in r²SCAN+rVV10, PBEsol and the LDA: 3 changes are off by 113%, 121% and 62% of their mean size (mark 50%); the sign is right in 3, 3 and 3 of 3 (mark 100%). That misses.", "SrTiO₃'s permittivity between ±1 MV/cm at room temperature, from a fit that is probably extrapolated, and which of two directions in rutile a field lowers more, in r²SCAN+rVV10, PBEsol and the LDA: 1 value is off by 39%, 54% and 17%, or with signs 39%, 54% and 17% (mark 30%); the sign is right in 1, 1 and 1 of 1 (mark 100%). That misses.", "Undoped oxides' soft modes at room temperature, in r²SCAN+rVV10, PBEsol and the LDA: 11 values are off by a mean 17%, 27% and 15%, or with signs −14%, −27% and −9% (mark 15%). That misses.", "Lattice constants from rutile to RuO₂, IrO₂ and SnO₂, in r²SCAN+rVV10, PBEsol and the LDA: 6 changes are off by 10%, 17% and 16% of their mean size (mark 20%); the sign is right in 6, 6 and 6 of 6 (mark 100%). That passes.", "Undoped oxides' lattice constants at room temperature, in r²SCAN+rVV10, PBEsol and the LDA: 12 values are off by a mean 0.2%, 0.3% and 1.2%, or with signs −0.2%, −0.3% and −1.2% (mark 0.5%). That passes.", "Undoped oxides' optical permittivity, which for the first method is PBEsol's on its structure, in r²SCAN+rVV10, PBEsol and the LDA: 7 values are off by a mean 15%, 16% and 15%, or with signs 15%, 16% and 15% (mark 10%). That misses.", "Undoped oxides' gaps, mostly optical ones, in HSE06, the dielectric-dependent hybrid, r²SCAN+rVV10, PBEsol and the LDA: 18 values are off by a mean 8%, 6%, 29%, 42% and 40%, or with signs −2.6%, 3.0%, −29%, −42% and −40% (mark 10%); 11 changes are off by 38%, 20%, 38%, 48% and 43% of their mean size (mark 50%); the sign is right in 10, 11, 10, 9 and 10 of 11 (mark 80%). That passes.", "Undoped rutile TiO₂ is much too soft here. Its permittivity in r²SCAN+rVV10 is about 270 along a and 440 along c, against a measured 90 and 167 at room temperature, and 115 and 251 at 4 K (Samara and Peercy). So it probably turns polar too readily with strain or dopants. In PBEsol even the stress-free crystal distorts, by its vibration at (½, ½, ¼), which the real one doesn't.", "A ferroelectric cell's permittivity is that of one frozen domain. So a dopant or strain that makes it more polar can lower it here, and yet raise it at room temperature, by bringing the Curie point nearer. No such permittivity has a check against measurements.", "A finer k-mesh moved a soft mode's force constant by up to 0.1 eV/Å² in rutile, anatase and SrTiO₃, which is about 3% of a permittivity of 100, and 30% of one of 1,000. Equivalent axes can differ by as much. Four cases were repeated whole on finer meshes, which moved their gaps by under 1%.", "In the first 63 repeats in Quantum ESPRESSO, with other potentials, PBEsol's 1/ε differed by a median 3%. Soft crystals differed more: KTaO₃'s permittivity was about 330 here and 2,500 there, and BaO's 109 and 75.", "A doped cell is one arrangement, and not an average over them. So the arrangement, and the cell's shape, can decide the sign of a change, and of a trend with the share.", "The learned potential slightly favours polar forms. Of the first 135 cells that were searched again from another seed, two ended lower, by 1 and 4 meV per formula unit. "], "static_permittivity_normal_to_the_film": {"r²SCAN+rVV10": 23.7, "PBEsol": 22.6, "LDA": 25.0}, "static_permittivity_along_a_b_c": {"r²SCAN+rVV10": [22.0, 22.0, 36.0], "PBEsol": [21.7, 21.7, 38.1], "LDA": [22.7, 22.7, 35.9]}, "mean_static_permittivity": {"r²SCAN+rVV10": 26.6, "PBEsol": 27.2, "LDA": 27.1}, "principal_static_permittivities": {"r²SCAN+rVV10": [20.2, 23.2, 36.5], "PBEsol": [20.8, 22.1, 38.7], "LDA": [20.3, 24.6, 36.4]}, "optical_permittivity_along_a_b_c": {"PBEsol on the r²SCAN+rVV10 structure": [5.41, 5.41, 6.32], "PBEsol": [5.34, 5.34, 6.26], "LDA": [5.47, 5.47, 6.35]}, "normal to the film": {"static_permittivity's_numerical_range": {"r²SCAN+rVV10": [23.5, 23.9], "PBEsol": [22.4, 22.8], "LDA": [24.8, 25.3]}, "permittivity_between_fields_of_±1_MV_per_cm": {"r²SCAN+rVV10": 23.7, "PBEsol": 22.5, "LDA": 25.0}, "polarisation_gained_in_each_field_uC_per_cm2": {"r²SCAN+rVV10": [2.07, 1.96], "PBEsol": [1.95, 1.86], "LDA": [2.2, 2.06]}, "energy_stored_in_each_field_J_per_cm3": {"r²SCAN+rVV10": [1.04, 0.97], "PBEsol": [0.98, 0.92], "LDA": [1.11, 1.01]}}, "soft_mode_along_a_b_c_per_cm": {"r²SCAN+rVV10": [276, 276, 199], "PBEsol": [264, 264, 191], "LDA": [271, 271, 196]}, "its_share_of_the_ions'_permittivity": {"r²SCAN+rVV10": [0.17, 0.17, 0.16], "PBEsol": [0.18, 0.18, 0.14], "LDA": [0.17, 0.17, 0.13]}, "the_cell's_lowest_and_highest_optical_vibration_per_cm": {"PBEsol": [89, 874]}, "gap_eV": {"r²SCAN+rVV10": 2.59, "PBEsol": 2.19, "LDA": 2.15, "HSE06": 3.83, "dielectric-dependent hybrid": 3.86}, "dielectric-dependent_hybrid's_share_of_exact_exchange": 0.175, "space_group": {"r²SCAN+rVV10": "Cm, whose arrangement is itself polar", "PBEsol": "Cm, whose arrangement is itself polar", "LDA": "Cm, whose arrangement is itself polar"}, "a_b_c_A": {"r²SCAN+rVV10": [4.525, 4.525, 2.895], "PBEsol": [4.543, 4.543, 2.889], "LDA": [4.496, 4.496, 2.869]}, "angles_deg": {"r²SCAN+rVV10": [89.6, 89.6, 86.3], "PBEsol": [89.6, 89.6, 86.0], "LDA": [89.6, 89.6, 86.3]}, "volume_per_formula_unit_A3": {"r²SCAN+rVV10": 29.58, "PBEsol": 29.74, "LDA": 28.93}, "mean_polar_shift_of_Ti_along_a_b_c_A": {"r²SCAN+rVV10": [-0.057, -0.057, 0.034], "PBEsol": [-0.064, -0.064, 0.036], "LDA": [-0.053, -0.053, 0.035]}, "polarisation_of_the_ions'_shifts_by_formal_charges_uC_per_cm2": {"r²SCAN+rVV10": 17.0, "PBEsol": 18.5, "LDA": 16.2}, "as_a_film": {"normal_along_a_b_c": [0.71, 0.71, -0.01], "mean_stress_in_the_plane_GPa": {"r²SCAN+rVV10": -11.2, "PBEsol": -10.4, "LDA": -11.2}, "energy_over_the_stress-free_cell_meV_per_formula_unit": {"r²SCAN+rVV10": 41.2, "PBEsol": 38.8, "LDA": 40.6}}, "what_explains_them_in_r²SCAN+rVV10": {"by_element": {"Al": {"mean_bond_A": 1.854, "shortest_bond_A": 1.775, "coordination": 5.5, "largest_shift_A": 0.28, "mean_PBEsol_born_charge_along_a_b_c_e": [3.41, 3.41, 3.47]}, "Ti": {"mean_bond_A": 1.903, "shortest_bond_A": 1.736, "coordination": 5.3, "largest_shift_A": 0.47, "mean_PBEsol_born_charge_along_a_b_c_e": [5.06, 5.06, 6.26]}, "O": {"largest_shift_A": 0.27, "mean_PBEsol_born_charge_along_a_b_c_e": [-2.48, -2.48, -2.97]}}, "framework's_bonds": {"ideal": 45, "lost": 0, "new": 0}, "cations_on_the_sites_beside_each_anion_vacancy": ["Al Ti Ti"], "valence_edge": {"over_the_mean_potential_at_the_oxygen_cores_eV": 122.73, "elements'_shares": {"O": 0.97}}, "conduction_edge": {"over_the_mean_potential_at_the_oxygen_cores_eV": 125.32, "elements'_shares": {"Ti": 0.89, "O": 0.09}}}, "changes": {"from": "rutile TiO₂ with 2 Al for Ti and 1 O vacancy in 8 formula units, in the lowest arrangement found, as a (110) film at 0% biaxial strain", "1000 over the static permittivity normal to the film": {"r²SCAN+rVV10": 9.6, "PBEsol": 9.6, "LDA": 11.2, "methods_agree_on_the_sign": "yes"}, "1000 over the mean static permittivity": {"r²SCAN+rVV10": 13.7, "PBEsol": 14.8, "LDA": 13.8, "methods_agree_on_the_sign": "yes"}, "the permittivity between fields of ±1 MV/cm normal to the film": {"r²SCAN+rVV10": -7.5, "PBEsol": -6.4, "LDA": -10.8, "methods_agree_on_the_sign": "yes"}, "the gap, in eV": {"r²SCAN+rVV10": 0.02, "PBEsol": 0.02, "LDA": 0.01, "HSE06": 0.03, "dielectric-dependent hybrid": 0.08, "methods_agree_on_the_sign": "too close to tell"}}, "r²SCAN+rVV10_structure": {"cell_A": [[4.669, 4.669, 0.036], [4.377, -4.377, 0.0], [-4.544, -0.168, -5.808]], "fractional_positions": {"Al": "0.3688 0.8673 0.7346; 0.8757 0.3948 0.7896", "Ti": "0.0978 0.6310 0.2620; 0.3285 0.2537 0.5074; 0.5837 0.1016 0.2031; 0.9790 0.9988 0.9976; 0.7333 0.7527 0.5053; 0.4635 0.4959 0.9918", "O": "0.3691 0.1714 0.7388; 0.3691 0.5674 0.7388; 0.0560 0.7534 0.5068; 0.4515 0.7522 0.5044; 0.1350 0.3217 0.2610; 0.1350 0.9392 0.2610; 0.1911 0.4986 0.9973; 0.8838 0.0830 0.7545; 0.8838 0.6716 0.7545; 0.6043 0.2548 0.5096; 0.6325 0.4258 0.2525; 0.2939 0.9905 0.9809; 0.6873 0.9934 0.9868; 0.6325 0.8268 0.2525; 0.7996 0.5044 0.0089"}}, "run_times": ["a search with the learned potential PET-MAD, 2 runs (23 atoms): 63 to 105 s each on 16 vCPUs (AMD EPYC, Intel Xeon).", "a search with the learned potential PET-MAD (23 atoms): 110 s on 32 vCPUs (Intel Xeon).", "PBEsol relaxation in VASP, 9 runs (23 atoms): 138 to 295 s each on 16 vCPUs (AMD EPYC, Intel Xeon).", "PBEsol forces on displaced atoms in VASP, 12 runs (23 atoms): 559 to 1,400 s each on 16 vCPUs (AMD EPYC, Intel Xeon).", "r²SCAN+rVV10 relaxation in VASP, 2 runs (23 atoms): 671 to 969 s each on 16 vCPUs (AMD EPYC, Intel Xeon).", "PBEsol permittivity and Born charges by perturbation theory in VASP, 3 runs (23 atoms): 733 to 1,410 s each on 16 vCPUs (AMD EPYC, Intel Xeon).", "r²SCAN+rVV10 forces on displaced atoms in VASP, 8 runs (23 atoms): 610 to 958 s each on 16 vCPUs (AMD EPYC).", "r²SCAN+rVV10 relaxation under constant forces in VASP, 2 runs (23 atoms): 856 to 1,327 s each on 16 vCPUs (AMD EPYC).", "r²SCAN+rVV10 levels on a fine mesh in VASP (23 atoms): 349 s on 16 vCPUs (AMD EPYC).", "PBEsol relaxation under constant forces in VASP, 2 runs (23 atoms): 214 to 239 s each on 16 vCPUs (AMD EPYC).", "PBEsol levels on a fine mesh in VASP, 3 runs (23 atoms): 130 to 267 s each on 16 vCPUs (AMD EPYC, Intel Xeon).", "LDA relaxation in VASP, 2 runs (23 atoms): 231 to 326 s each on 16 vCPUs (AMD EPYC, Intel Xeon).", "LDA forces on displaced atoms in VASP, 3 runs (23 atoms): 158 to 824 s each on 16 vCPUs (AMD EPYC, Intel Xeon).", "LDA permittivity and Born charges by perturbation theory in VASP (23 atoms): 787 s on 16 vCPUs (AMD EPYC).", "LDA relaxation under constant forces in VASP, 2 runs (23 atoms): 126 to 223 s each on 16 vCPUs (AMD EPYC, Intel Xeon).", "LDA levels on a fine mesh in VASP (23 atoms): 189 s on 16 vCPUs (AMD EPYC).", "HSE06 single point in VASP, 2 runs (23 atoms): 455 to 635 s each on 32 vCPUs (AMD EPYC).", "dielectric-dependent hybrid single point in VASP (23 atoms): 492 s on 32 vCPUs (Intel Xeon)."]}